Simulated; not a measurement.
{"formula": "MnF4", "space_group": "I4_1/a", "property": "vacancy", "of": {"defect": "Mn vacancy", "charge": 0}, "method": {"name": "r²SCAN+U (U = 1.7 eV on Mn) supercell, relaxed in a fixed cell", "program": "dft", "known_error": ""}, "notes": ["It is in an antiferromagnetic supercell of 120 atoms that repeats every 12.6 Å.", "With a U, the energy of elemental Mn has a shift that is fitted to measured formation enthalpies.", "In the compound the chemical potential of Mn is at most its element's, and wherever it is lower, the vacancy costs less by as much.", "Only the neutral defect was calculated, though in a crystal with a gap a charged one may cost less.", "The remaining notes are on the crystal's structure and ground state.", "In our tests on five chlorides and bromides, the gap in r²SCAN with a U was up to 1.5 eV too narrow. We have tested no fluoride, whose gap may be several eV too narrow.", "r²SCAN+U can choose the wrong magnetic order, or give one to a crystal that really has none."], "caution": "The crystal's structure or ground state is in some doubt; see the notes after the results.", "structure": {"origin_choice": 2, "cell": {"a": 12.611, "c": 6.061}, "sites": [["Mn", "16f", 0.1203, 0.12, 0.2634], ["F", "16f", 0.0254, 0.3822, 0.2194], ["F", "16f", 0.0296, 0.3612, 0.7993], ["F", "16f", 0.1128, 0.0206, 0.4535], ["F", "16f", 0.1308, 0.017, 0.0264]], "relaxed_in": "r²SCAN+U (U = 1.7 eV on Mn)", "starting_structure": "a calculated one from the Materials Project"}, "values": {"formation_energy_with_its_atom_put_in_its_element_eV": 13.09, "element_as": "Mn's fitted energy", "change_of_net_moment_muB": 2.9}, "ground_state": {"method": "r²SCAN+U", "program": "dft", "energy_above_hull_meV_per_atom": 0, "magnetic_order": "antiferromagnetic", "kind_of_order_is_decided_in_this_method": false}, "notes_on_the_results": {"notes": ["Relaxing moves the nearest atoms: 6 F by between 0.37 Å inwards and 0.22 Å outwards. That counts only the distance from the site, and the whole move is up to 0.96 Å. The distances that shorten by 0.4 Å or more, to under 3.6 Å, are 1 F–F from 2.52 to 1.39 Å and 1 F–F from 4.19 to 3.50 Å.", "The crystal's gap in r²SCAN+U is 2.56 eV, and the vacancy leaves 2.0 empty states about 0.2 eV above the valence band.", "If Mn's charge in the crystal is +4, as was assumed, its vacancy leaves four holes. A U can hold them on single atoms, so relaxations were started with them on chosen atoms, and with none chosen. In the lowest, no single atom with a U takes up much of them. Every start ended in that state. No start put a lone hole on a single anion. Other placements may be lower.", "A learned potential (PET-OMat) gave DFT its first guess. It also pushed the atoms around this vacancy to look for other minima, and the lowest that it reached in that way led DFT to the form that counts. Such a search can miss a still lower one. Four further starting structures for DFT had a new bond between two of the vacancy's anions, or one anion moved into the empty site. Those gave no clearly lower form. Also relaxed: the same site from a starting structure with bonded anions, 0.99 eV higher (its largest move is F's 1.12 Å and its shortest new contact is F–F at 1.40 Å); the same site from its first guess, 1.04 eV higher (its largest move is F's 0.91 Å); the same site from a starting structure with an anion in the empty site, 1.80 eV higher (its largest move is F's 2.48 Å, its shortest new contact is F–F at 1.40 Å and its highest filled level lies about 0.5 eV above the valence band).", "The remaining notes are on the crystal's structure and ground state.", "The magnetic order is undecided, since the lowest states are too close to rank with confidence.", "The gap depends on the order: in r²SCAN+U and on the same k-points, another state, with a net moment of 3.0 μB per formula unit, has a gap that is 0.26 eV narrower."]}, "run_times": {"this_property": ["The learned potential PET-OMat, relaxations of a supercell with a vacancy (119 atoms, 1 defect position): 3.0 min on 16 vCPUs (Intel Xeon).", "r²SCAN+U relaxation in a fixed cell, 20 runs (9 k-points, spin-polarised): from 3.7 min (120 atoms, 5 steps) to 30 min (119 atoms, 14 steps) on 16 vCPUs (Intel Xeon), summing to 4.4 h.", "r²SCAN+U single point, 3 runs (spin-polarised): from 17 s (40 atoms, 3×3×3 k-mesh) to 7.5 min (119 atoms, 16 k-points) on 16 vCPUs, summing to 8.3 min.", "Together these used 73 vCPU-hours.", "Its runs, timed or not, include those on the perfect crystal, but not any shared ones behind its element's energy."]}}